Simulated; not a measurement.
{"formula": "Ba8Al10O5(BO3)12", "space_group": "P-1", "property": "point defect", "of": {"defect": "Dy on Ba's site", "site": ["Ba", "2i", 0.3041, 0.9251, 0.8476]}, "method": {"name": "HSE06 supercell at one k-point, with the atoms held where r²SCAN left them after a search in PBEsol, and corrected for its size, with the 4f electrons of Dy held in the core, as many as Dy³⁺ has", "program": "VASP 6.6.1, with our DFT code for the band gap and the permittivities, and pydefect 0.10.1 for the correction", "known_error": "This sort of defect wasn't checked systematically, but donors' levels deeper than 0.1 eV were 0.3 eV from measured ones on average, and anion vacancies' 0.5 eV; any level at which the 4f shell of Dy gains or loses an electron is missing, and so is any charge that needs one."}, "notes": ["The 4f electrons of Dy are held in the core, so any band edge, level or trapping that they would bring is left out.", "This Dy has its usual valence at a charge of +1, so at −1 the last electrons may be trapped on the host's atoms beside it. Only the nearest neighbours are listed, so longer bonds may be left out.", "The remaining notes are on the crystal's structure and ground state.", "The gap in r²SCAN is typically 20 to 30% too narrow, by our tests."], "caution": "Some of these results are doubtful; see the notes after them.", "values": {"host_band_gap_eV": 6.25, "stable_charges": null, "transition_levels": [{"charges": "+1/-1", "above_valence_band_eV": null, "below_conduction_band_eV": null}]}, "structure": {"cell": {"a": 9.255, "b": 9.823, "c": 11.109, "alpha": 76.17, "beta": 73.37, "gamma": 78.04}, "sites": [["Ba", "2i", 0.2764, 0.448, 0.8558], ["Ba", "2i", 0.2891, 0.5565, 0.443], ["Ba", "2i", 0.2897, 0.072, 0.4465], ["Ba", "2i", 0.3041, 0.9251, 0.8476], ["Al", "2i", 0.0481, 0.1605, 0.0073], ["Al", "2i", 0.0797, 0.292, 0.7068], ["Al", "2i", 0.0839, 0.7888, 0.7035], ["Al", "2i", 0.3696, 0.863, 0.2045], ["Al", "2i", 0.3973, 0.3659, 0.1866], ["B", "2i", 0.0605, 0.9243, 0.3369], ["B", "2i", 0.0685, 0.426, 0.3344], ["B", "2i", 0.3195, 0.151, 0.0915], ["B", "2i", 0.3823, 0.6585, 0.0601], ["B", "2i", 0.401, 0.2154, 0.6562], ["B", "2i", 0.4035, 0.7153, 0.645], ["O", "1a", 0, 0, 0], ["O", "2i", 0.0344, 0.562, 0.3595], ["O", "2i", 0.0372, 0.0622, 0.3529], ["O", "2i", 0.053, 0.6355, 0.6663], ["O", "2i", 0.0594, 0.1353, 0.6659], ["O", "2i", 0.0593, 0.2857, 0.8665], ["O", "2i", 0.0746, 0.7686, 0.8643], ["O", "2i", 0.2041, 0.8472, 0.3304], ["O", "2i", 0.214, 0.3568, 0.3209], ["O", "2i", 0.2408, 0.1173, 0.0185], ["O", "2i", 0.2741, 0.3138, 0.6346], ["O", "2i", 0.2756, 0.8153, 0.6274], ["O", "2i", 0.3243, 0.2898, 0.0887], ["O", "2i", 0.3624, 0.7981, 0.0747], ["O", "2i", 0.3814, 0.554, 0.1672], ["O", "2i", 0.3953, 0.0429, 0.1674], ["O", "2i", 0.4039, 0.6351, 0.939], ["O", "2i", 0.4217, 0.5838, 0.6215], ["O", "2i", 0.4371, 0.0916, 0.6162], ["O", "2i", 0.4831, 0.2482, 0.7308], ["O", "2i", 0.4957, 0.2475, 0.3013]], "relaxed_in": "r²SCAN", "starting_structure": "a calculated one from the Materials Project"}, "ground_state": {"method": "r²SCAN", "program": "our DFT code", "energy_above_hull_meV_per_atom": 0, "magnetic_order": "none"}, "notes_on_the_results": {"notes": ["Charges from +1 to −1 were calculated, in a supercell of 71 atoms whose images lie 9.3 Å apart. There, at one mean-value k-point, away from Γ, VASP relaxed 13 defect structures with PBEsol, and then, with r²SCAN, the best at each charge that the defect held. A relaxation stops, often at its first step in the second functional, once it is predicted to gain under 4 meV more in the first or 8 meV in the second, and that gain is counted. One that runs out of steps may have up to 50 meV left. The size correction (after Kumagai and Oba) uses a static permittivity of 7.8 to 8.7 by axis. Of three sites it is on the one that is lowest at a charge of +1, by 0.63 and 1.11 eV in PBEsol. Its other charges were started only there, and on another site its levels may differ. Of the four sites that Ba has, only three were calculated.", "VASP then ran HSE06 on four of the defect's structures and on the perfect cell, with the atoms held. Those are the states that were stable in r²SCAN or might become so, and the hybrid hasn't tested any other charge. The valence-band top is the perfect cell's highest level, moved by r²SCAN's step from its k-point to the true top, and the gap of 6.2 eV is HSE06's by our DFT code.", "As the Fermi level rises through the gap, the defect's charge seems to go from +1 to −1. (+1/−1) isn't settled: at a charge of 0, the study in r²SCAN, with self-interaction taken out, traps its electron, and the hybrid binds it less than that study does, and by under 0.6 eV if at all, on a structure from that study. Whatever that state's energy, the charges +1 and −1 cross 5.71 eV above the valence-band top and 0.54 eV below the conduction-band bottom, so the donor level is at least that deep. The charge of −1 may not be stable at all, since the state at a charge of 0 may lie lower.", "Counting from the valence-band top, the study from r²SCAN's energies, in the same gap, has (+1/0) at 5.26 eV; (0/−1) unsettled at 6.05 eV. That study's energy at a charge of 0 isn't plain r²SCAN's, whose self-interaction tends to spread a carrier. The trapped electron's energy is taken from its orbital, as calculated in the same structure without that carrier. Not all of that study's levels are settled.", "At a charge of +1, it has 8 O at 2.24 to 2.70 Å and 3 B at 2.86 to 3.24 Å, where Ba had 9 O at 2.69 to 2.99 Å and 3 B at 3.19 to 3.24 Å (of which 1 O is now 3.28 Å away), and lies 0.4 Å off the site, and one O atom has moved 0.9 Å towards the defect's site. At a charge of −1, it has 8 O at 2.16 to 2.76 Å and 2 B at 2.97 to 3.17 Å, where Ba had 9 O at 2.69 to 2.99 Å and 3 B at 3.19 to 3.24 Å (of which 1 B is now 3.51 Å away and 1 O is now 3.22 Å away), and lies 0.3 Å off the site, and 2 O atoms have moved 0.6 to 0.8 Å towards the defect's site.", "With self-interaction taken out, the study in r²SCAN traps an electron 0.99 eV from the conduction-band bottom, at a charge of 0. Methods can differ by half an eV or more on such a carrier, even on one structure.", "These further numbers aren't settled. A state at a charge of 0 isn't counted, since a carrier is bound less than in r²SCAN with its self-interaction taken out. If it is counted, then by HSE06's own states, at +1, 0 and −1, the metastable (+1/0) lies 0.51 eV below the conduction-band bottom.", "HSE06 often makes so wide a gap too narrow, by a few tenths of an eV or, in the widest, by over 2 eV, so levels may lie further from one edge or both than is given, and one just inside the true gap may be missed."]}, "run_times": {"this_property": ["Our DFT code, r²SCAN single point (71 atoms, 12 k-points): 17 s on 16 vCPUs (AMD EPYC).", "Our DFT code, HSE06 single point with band energies (71 atoms, 6 k-points, bands at 3 k-points): 6.1 min on 32 vCPUs (AMD EPYC).", "Our DFT code, r²SCAN single point with band energies (71 atoms, 36 k-points, bands at 4 k-points): 32 s on 16 vCPUs (AMD EPYC).", "Our DFT code, r²SCAN DFPT Γ-point phonons, permittivity and Born charges with their ground state (71 atoms, 12 k-points, further k-points of its own for the field's response): 5.9 min on 16 vCPUs (AMD EPYC).", "pydefect, finite-size charge corrections, 22 runs: 2 to 5 s each on 4 vCPUs (AMD EPYC), summing to 54 s.", "Its runs, timed or not, include those on the perfect crystal, and the semilocal search for the defect's structures."]}}